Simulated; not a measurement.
{"formula": "V5Sb4", "space_group": "I4/m", "property": "magnetic moments under pressure", "method": {"name": "r²SCAN, from cells of slightly less and more volume with the shape and atoms relaxed, at 0 K", "program": "dft", "known_error": "In our tests of r²SCAN on three strongly magnetic metals, the net moment's fall with pressure was within 12% of the measured one in two of them, but three times too small in YFe₂, and in 29 crystals whose d ln m/d ln V was 1 or more, another meta-GGA found no magnetic order in half, and typically differed by a factor of two in the rest."}, "notes": ["r²SCAN can give V, Cr or Mn moments that are too large, or that the real metal lacks, and may then make it far too soft. In one test, on ten metals in which a third or more of the atoms were of those elements and had at least 1 μB, three bulk moduli were 24 to 43% below the measured ones, and the rest within 18%.", "The values leave out spin–orbit coupling.", "The remaining notes are on the crystal's structure and ground state.", "r²SCAN can give a metal moments that are too large, or that the real one lacks, and can choose the wrong order.", "r²SCAN's large moments on V made several metals' volumes over 5% too large in our tests."], "caution": "The crystal's structure or ground state is in some doubt; see the notes after the results.", "values": {"log_moment_slope_with_log_volume": 1.08, "hydrostatic_bulk_modulus_GPa": 65.2}, "structure": {"cell": {"a": 10.223, "c": 3.531}, "sites": [["V", "2a", 0, 0, 0], ["V", "8h", 0.31, 0.3916, 0], ["Sb", "8h", 0.0695, 0.2779, 0]], "relaxed_in": "r²SCAN", "starting_structure": "a calculated one from the Materials Project"}, "ground_state": {"method": "r²SCAN", "program": "dft", "energy_above_hull_meV_per_atom": 65, "magnetic_order": "ferrimagnetic"}, "notes_on_the_results": {"notes": ["With 2% less and more volume (steps of 0.02 in ln V), and the shape and atoms relaxed, in the same magnetic order, the pressure changes by +1.34 and −1.26 GPa, which is a bulk modulus of 65.2 GPa. Each 1% of volume changes a by 0.33% and c by 0.33%.", "The integral of the spin density's size, which is 1.26 μB per atom, changes by −2.31% when squeezed and by +2.02% when stretched, so d ln m/d ln V is 1.08. The net moment changes by −0.061 and +0.044 μB per formula unit.", "The remaining notes are on the crystal's structure and ground state.", "Against the structure on which the magnetic orders were first compared, the lowest one's relaxation strains the crystal by up to 2.4% and shifts atoms by up to 0.08 Å."]}, "run_times": {"this_property": ["r²SCAN relaxation in a fixed cell, 5 runs (9 atoms, 648 k-points, spin-polarised): from 18 s (1 step) to 34 s (3 steps) on 16 vCPUs (AMD EPYC), summing to 2.1 min."]}}